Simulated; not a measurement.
{"formula": "Li3Ni(PO4)2", "space_group": "C2/m", "property": "magnetic ground state among collinear orders", "method": {"name": "r²SCAN+U (U = 2.4 eV on Ni)", "program": "dft", "known_error": "On oxides and halides with a U in our tests, it told rightly whether a magnet has a net moment or is an antiferromagnet in 158 of 184, missed measured ordered moments by 0.3 μB on average, and gave an order to 10 of 11 that really have none. Its competing phases and elements may have used any of our builds. Put on one zero, their energies agreed within 0.13 meV per atom in nine of ten, but about one magnetic run in fifty ended in another state."}, "notes": ["The moments are spins alone, and a site's is that within a sphere whose radius is about 0.4 of its atom's shortest bond.", "A label such as O1 counts that element's sites, in the structure's order.", "The polarisation is averaged over about 0.1 eV."], "caution": "Some of these results are doubtful; see the notes after them.", "structure": {"cell": {"a": 8.039, "b": 5.364, "c": 6.163, "beta": 90.02}, "sites": [["Li", "2a", 0, 0, 0], ["Li", "4i", 0.3236, 0, 0.765], ["Ni", "2c", 0, 0, 0.5], ["P", "4i", 0.3531, 0, 0.2623], ["O", "4i", 0.2425, 0, 0.4658], ["O", "4i", 0.2489, 0, 0.0578], ["O", "8j", 0.0305, 0.2683, 0.7348]], "relaxed_in": "r²SCAN+U (U = 2.4 eV on Ni)", "starting_structure": "a calculated one from the Alexandria database"}, "values": {"magnetic_order": "ferromagnetic", "kind_of_order_is_decided_in_this_method": true, "net_moment_μB_per_formula_unit": 1.0, "magnetisation_T": 0.088, "site_moments_μB": {"Ni": 1.48, "O1": -0.06, "O2": -0.09, "O3": -0.03}, "spin_polarisation_at_fermi_level_percent": 96, "whole_band_gap_of_the_insulating_spin_eV": 3.64, "list_of_orders": [{"order": "parallel spins", "energy_meV_per_magnetic_atom": 0}, {"order": "spins opposed in none of the Ni–Ni pairs at 4.83 Å, none at 5.36 Å and all at 6.16 Å", "energy_meV_per_magnetic_atom": 9.2}, {"order": "spins opposed in half of the Ni–Ni pairs at 4.83 Å, none at 5.36 Å and all at 6.16 Å", "energy_meV_per_magnetic_atom": 32}, {"order": "spins opposed in all of the Ni–Ni pairs at 4.83 Å, none at 5.36 Å and all at 6.16 Å", "energy_meV_per_magnetic_atom": 45}]}, "ground_state": {"method": "r²SCAN+U", "program": "dft", "energy_above_hull_meV_per_atom": 75}, "notes_on_the_results": {"notes": ["By their coarse meshes of k-points, the list's energies can be several meV off.", "This is the lowest state found from eight collinear starts. The list's distances and energies, per Ni, are from rougher runs with fewer k-points, on the structure relaxed from parallel spins. With the two compared states relaxed and with the full k-points, the best other state lies 7.3 meV per Ni higher. The list leaves out further states, from +60 up.", "The electrons with a U may settle in several states, and this is the lowest that a search found in this cell. A run that starts from free atoms' orbitals, with high parallel spins, ends instead in another metallic state. That lies 3 meV per atom above the lowest state that a search of the orbitals finds, with both on a starting guess that a learned potential had relaxed and DFT hadn't.", "The ground state's Fermi level lies about 0.5 eV below a gap of about 3.1 eV, with 1 hole between them for every 14 atoms. It is a half-metal, with its gap in the minority spin.", "The crystal comes out as a metal with its U, which suits insulators: a U favours moments, and an order of charges or orbitals that would open a gap can be missed."]}}